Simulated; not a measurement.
{"formula": "NaAgInF6", "space_group": "P4_2nm", "property": "relaxed structure and formation energy", "method": {"name": "r²SCAN", "program": "dft", "known_error": "On oxides and halides in our tests, it missed measured formation enthalpies by 0.07 eV per atom and volumes by 1% on average. Its competing phases and elements may have used any of our builds. Put on one zero, their energies agreed within 0.13 meV per atom in nine of ten, but about one magnetic run in fifty ended in another state."}, "notes": ["A learned potential took the relaxation's first steps, and DFT finished it. No distortion of lower symmetry was looked for, except any that an order of spins or orbitals brings, so the crystal may be unstable against one.", "The hull is built from a list of measured and predicted phases of these elements, in the same method. Most of those were relaxed by a learned potential and then loosely by DFT, which in a few left the potential's cell as it was.", "In our tests the cohesive energies of 22 transition metals missed by 0.4 eV per atom on average, and a compound carries its elements' errors in proportion.", "A label such as F1 counts that element's sites, in the structure's order.", "The formation energy is relative to bcc Na, fcc Ag, tetragonal In and F₂ molecules.", "Our list of phases has no other structure of this formula, so none was compared.", "Its gap is called direct or indirect in the zone of the magnetic cell, which is twice as large as the crystal's primitive cell and folds its bands.", "r²SCAN can choose the wrong magnetic order, or give one to a crystal that really has none."], "caution": "Some of these results are doubtful; see the notes after them.", "structure": {"cell": {"a": 4.95, "c": 10.475}, "sites": [["Na", "2a", 0, 0, 0], ["Ag", "2a", 0, 0, 0.3318], ["In", "2a", 0, 0, 0.6641], ["F", "4c", 0.19, 0.19, 0.5124], ["F", "4c", 0.1997, 0.1997, 0.8202], ["F", "4c", 0.2077, 0.2077, 0.1668]], "relaxed_in": "r²SCAN", "before_relaxation": {"source": "a calculated one from the Alexandria database", "space_group": "P4_2nm", "cell": {"a": 5.098, "c": 10.5}, "sites": [["Na", "2a", 0, 0, 0], ["Ag", "2a", 0, 0, 0.3312], ["In", "2a", 0, 0, 0.6647], ["F", "4c", 0.1877, 0.1877, 0.5103], ["F", "4c", 0.1947, 0.1947, 0.8189], ["F", "4c", 0.209, 0.209, 0.1679]]}}, "values": {"formation_energy_eV_per_atom": -2.34, "energy_above_hull_meV_per_atom": 36, "cohesive_energy_eV_per_atom": 3.63, "band_gap_eV": 0.69, "gap_is_direct": true, "least_direct_gap_eV": 0.69, "density_g_per_cm3": 4.65, "volume_Å3_per_atom": 14.26, "magnetic_order": "antiferromagnetic", "kind_of_order_is_decided_in_this_method": true, "net_moment_μB_per_formula_unit": 0.0, "dimensions_of_bonding": 3, "is_polar": true, "nearest_neighbours_Å": {"In–F": 2.05, "Ag–F": 2.11, "Na–F": 2.17}, "neighbours": {"Na": "6 F (2 at 2.17, 2 at 2.27 and 2 at 2.35 Å) [NaF₆ octahedron, angles 73 to 104°]", "Ag": "6 F (2 at 2.11, 2 at 2.26 and 2 at 2.31 Å) [AgF₆ octahedron, angles 70 to 105°]", "In": "6 F (2 at 2.05, 2 at 2.07 and 2 at 2.15 Å) [InF₆ octahedron, angles 80 to 100°]", "F1": "1 In at 2.07 Å, 1 Na at 2.17 Å and 1 Ag at 2.31 Å", "F2": "1 Ag at 2.11 Å, 1 In at 2.15 Å and 1 Na at 2.35 Å", "F3": "1 In at 2.05 Å, 1 Ag at 2.26 Å and 1 Na at 2.27 Å"}, "shortest_distances_of_other_pairs_Å": {"Na–Ag": 3.47, "Ag–In": 3.48, "Na–In": 3.52}, "lowest_mixture_of_other_formulas": [{"formula": "NaInF4", "space_group": "P2_1", "share_of_atoms": 0.667, "formation_energy_eV_per_atom": -2.9, "structure_is_from": "our own calculations"}, {"formula": "AgF2", "space_group": "Pbca", "share_of_atoms": 0.333, "formation_energy_eV_per_atom": -1.328, "structure_is_from": "the Materials Project"}], "energy_above_that_mixture_meV_per_atom": 36}, "notes_on_the_results": {"notes": ["Through its 6 F, Na shares edges with 1 Ag and 1 In, and corners with 4 Ag and 4 In. Through its 6 F, Ag shares edges with 1 Na and 1 In, and corners with 4 Na and 4 In. Through its 6 F, In shares edges with 1 Na and 1 Ag, and corners with 4 Na and 4 Ag.", "Without a U, the gap in r²SCAN of a compound with moments on an open d shell can be several times too narrow."]}, "run_times": {"relaxation_and_ground_state": ["The learned potential PET-MAD, first guess at the structure, which DFT may not use (18 atoms): 10 s on 4 vCPUs (AMD EPYC).", "r²SCAN single point, 6 runs (18 atoms): from 13 s (75 k-points, light settings) to 73 s (144 k-points, spin-polarised) on 4 vCPUs (Intel Xeon), summing to 3.1 min.", "r²SCAN single point, 7 runs (36 atoms, spin-polarised): from 12 s (32 k-points, light settings) to 45 s (72 k-points) on 16 vCPUs (Intel Xeon), summing to 2.8 min.", "r²SCAN relaxation (18 atoms, 64 k-points, spin-polarised, 6 steps): 22 s on 16 vCPUs (Intel Xeon).", "r²SCAN single point with band energies, 2 runs (36 atoms, 72 k-points, spin-polarised): 2.2 min (bands at 36 k-points) and 2.9 min (bands at 95 k-points) on 16 vCPUs (Intel Xeon).", "Together these used 2.4 vCPU-hours."]}}